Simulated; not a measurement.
{"formula": "Ti2P", "space_group": "Pnma", "property": "Bader charges", "method": {"name": "r²SCAN, with Bader's analysis of the density", "program": "our DFT code", "known_error": "In our tests on over 100 crystals, our DFT code's and VASP's mean charges of an element differed by 0.01 e in the median, and by about 0.3 e at most, in perchlorates, where our DFT code's match a calculation with all the electrons."}, "notes": ["Sites are numbered by element in the order of the structure's list, and are given only where an element's atoms differ by 0.05 e or more.", "A Bader charge is not an oxidation state: in a salt it's usually smaller, and in an alloy it also counts how the atoms share the space.", "Our own script averages the atoms' charges, and gives any maximum of the density on a bond between two like atoms of a non-metal or metalloid to those atoms.", "Electrons between the atoms, as in an electride, count as an atom's unless the density has a maximum there."], "structure": {"cell": {"a": 6.459, "b": 3.435, "c": 7.95}, "sites": [["Ti", "4c", 0.0396, 0.25, 0.1704], ["Ti", "4c", 0.1381, 0.25, 0.5636], ["P", "4c", 0.2519, 0.25, 0.8631]], "relaxed_in": "r²SCAN", "starting_structure": "a calculated one from the Open Quantum Materials Database"}, "values": {"mean_charges_e": {"Ti": 1.04, "P": -2.08}, "charges_of_unlike_sites_e": {"Ti1": 1.15, "Ti2": 0.92}, "mean_basin_volumes_Å3": {"Ti": 11.5, "P": 21.1}}, "ground_state": {"method": "r²SCAN", "program": "our DFT code", "energy_above_hull_meV_per_atom": 0, "magnetic_order": "none"}, "run_times": {"this_property": ["Our DFT code, r²SCAN single point with Bader charges (12 atoms, 540 k-points): 13 s on 16 vCPUs (AMD EPYC)."]}}